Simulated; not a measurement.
{"series": "A molecule breaks one of a surface atom's bonds (the etchant: HF; the proton's relay: none; the surface: β-Si₃N₄(0001) with 6.0 OH and 6.0 NH per nm²; the site: 1; the atom's end groups: F; the atom's bonds to the solid: 3; the kind of bond: one to the solid)", "what_changes": "the bond", "about": "These values are gathered from the members' own records, and the series may have further members that aren't given here. A pair of members is compared in the methods that have both. The methods disagree on it if two put it in opposite orders, each by more than any stated margin, and it's otherwise too close to tell if one is within that margin. Signs are counted likewise. A percentage is null where the mean size is within the margin. Agreement between methods doesn't show that they're right.", "quantities": [{"quantity": "the barrier from the lowest earlier minimum on the surface to the saddle, in eV", "methods_and_checks": ["Plane-wave PAW DFT on slabs in VASP 6.6.1, with no zero-point terms. A learned potential proposed the structures, r²SCAN+rVV10 converged them, and any other method is a single point on those. Where 17 saddles from the same search were set against experiments, mostly for small molecules on silicon and metals, r²SCAN+rVV10's energy from the gas was off by 0.38 eV on average (70% of their mean size), and too low in 16. Against seven measured activation energies of eliminations from silanes, halodisilanes and germanes in the gas, r²SCAN+rVV10 with zero-point terms was off by 0.18 eV on average (8%), and missed our mark on the changes between like reactions (0.28 eV off, or about 100% of their mean size). On those molecules ωB97M-V (7%) and CCSD(T) (5%) met our marks. The highest step of one atom's removal didn't predict the measured activation energies of eight whole etches of Si and SiO₂, and missed our mark. Three of those, all by halogens or their atoms, had a stage for which no path to a stable product was found, and the other five were off by 0.8 eV on average (about 80%). These checks, and any counts of repeated searches, are from calculations in our DFT code, another code. The quickest 26 of 28 steps that were searched afresh in both codes had the same sort of outcome, though in one a search found only a part of the path. Their r²SCAN+rVV10 barriers and other energies differed by a mean 0.018 eV (under 2%), and by at most 0.05 eV but for two reaction energies (0.13 and 0.28 eV), whose searches probably found different products. The other 2 weren't compared. RPBE has no dispersion term, so can put a state that dispersion binds, as it does a large adsorbed molecule, far too high. The methods' agreement is therefore also counted without it. A value “on a cluster” is a hybrid's on the slab, corrected to the named method on a cluster that is cut from it, and so isn't independent of that hybrid's."], "members": [{"member": "to *N (a back bond)", "note": "Its own record lists a doubt. Its saddle is very loose, or another motion's.", "r²SCAN+rVV10": 1.27, "CCSD(T) on a cluster": 1.42, "HSE06-D3(BJ)": 1.41, "rev-vdW-DF2": 1.28, "RPBE": 1.45, "ωB97M-V on a cluster": 1.34}, {"member": "to *NH (a back bond)", "note": "Its own record lists a doubt. The bond may stay as a dative one, so this is an addition across it.", "r²SCAN+rVV10": 1.27, "CCSD(T) on a cluster": 1.51, "HSE06-D3(BJ)": 1.41, "rev-vdW-DF2": 1.27, "RPBE": 1.57, "ωB97M-V on a cluster": 1.38}], "agreement": {"margin": 0.03, "all methods but CCSD(T) on a cluster and RPBE and ωB97M-V on a cluster": {"on_each_member's_sign": {"agree": 2, "disagree": 0}, "on_each_pair's_order": {"agree": 0, "disagree": 0, "too_close_to_tell": 1}}, "all methods": {"on_each_member's_sign": {"agree": 2, "disagree": 0}, "on_each_pair's_order": {"agree": 0, "disagree": 0, "too_close_to_tell": 1}}, "HSE06-D3(BJ) against r²SCAN+rVV10": {"on_each_member's_sign": {"agree": 2, "disagree": 0}, "on_each_pair's_order": {"agree": 0, "disagree": 0, "too_close_to_tell": 1}, "mean_difference": 0.14, "mean_absolute_difference_as_percent_of_the_mean_size": 11.0, "mean_absolute_difference_in_changes_between_members_as_percent_of_their_mean_size": null}, "rev-vdW-DF2 against r²SCAN+rVV10": {"on_each_member's_sign": {"agree": 2, "disagree": 0}, "on_each_pair's_order": {"agree": 0, "disagree": 0, "too_close_to_tell": 1}, "mean_difference": 0.005, "mean_absolute_difference_as_percent_of_the_mean_size": 0.4, "mean_absolute_difference_in_changes_between_members_as_percent_of_their_mean_size": null}, "CCSD(T) on a cluster against r²SCAN+rVV10": {"on_each_member's_sign": {"agree": 2, "disagree": 0}, "on_each_pair's_order": {"agree": 0, "disagree": 0, "too_close_to_tell": 1}, "mean_difference": 0.195, "mean_absolute_difference_as_percent_of_the_mean_size": 15.4, "mean_absolute_difference_in_changes_between_members_as_percent_of_their_mean_size": null}, "RPBE against r²SCAN+rVV10": {"on_each_member's_sign": {"agree": 2, "disagree": 0}, "on_each_pair's_order": {"agree": 0, "disagree": 0, "too_close_to_tell": 1}, "mean_difference": 0.24, "mean_absolute_difference_as_percent_of_the_mean_size": 18.9, "mean_absolute_difference_in_changes_between_members_as_percent_of_their_mean_size": null}, "ωB97M-V on a cluster against r²SCAN+rVV10": {"on_each_member's_sign": {"agree": 2, "disagree": 0}, "on_each_pair's_order": {"agree": 0, "disagree": 0, "too_close_to_tell": 1}, "mean_difference": 0.09, "mean_absolute_difference_as_percent_of_the_mean_size": 7.1, "mean_absolute_difference_in_changes_between_members_as_percent_of_their_mean_size": null}}}, {"quantity": "the largest rise on the whole way from the reactants to the products, any desorption included, in eV", "methods_and_checks": ["Plane-wave PAW DFT on slabs in VASP 6.6.1, with no zero-point terms. A learned potential proposed the structures, r²SCAN+rVV10 converged them, and any other method is a single point on those. Where 17 saddles from the same search were set against experiments, mostly for small molecules on silicon and metals, r²SCAN+rVV10's energy from the gas was off by 0.38 eV on average (70% of their mean size), and too low in 16. Against seven measured activation energies of eliminations from silanes, halodisilanes and germanes in the gas, r²SCAN+rVV10 with zero-point terms was off by 0.18 eV on average (8%), and missed our mark on the changes between like reactions (0.28 eV off, or about 100% of their mean size). On those molecules ωB97M-V (7%) and CCSD(T) (5%) met our marks. The highest step of one atom's removal didn't predict the measured activation energies of eight whole etches of Si and SiO₂, and missed our mark. Three of those, all by halogens or their atoms, had a stage for which no path to a stable product was found, and the other five were off by 0.8 eV on average (about 80%). These checks, and any counts of repeated searches, are from calculations in our DFT code, another code. The quickest 26 of 28 steps that were searched afresh in both codes had the same sort of outcome, though in one a search found only a part of the path. Their r²SCAN+rVV10 barriers and other energies differed by a mean 0.018 eV (under 2%), and by at most 0.05 eV but for two reaction energies (0.13 and 0.28 eV), whose searches probably found different products. The other 2 weren't compared. RPBE has no dispersion term, so can put a state that dispersion binds, as it does a large adsorbed molecule, far too high. The methods' agreement is therefore also counted without it. A value “on a cluster” is a hybrid's on the slab, corrected to the named method on a cluster that is cut from it, and so isn't independent of that hybrid's."], "members": [{"member": "to *N (a back bond)", "note": "Its own record lists a doubt. Its saddle is very loose, or another motion's.", "r²SCAN+rVV10": 1.27, "CCSD(T) on a cluster": 1.42, "HSE06-D3(BJ)": 1.41, "rev-vdW-DF2": 1.28, "RPBE": 1.45, "ωB97M-V on a cluster": 1.34}, {"member": "to *NH (a back bond)", "note": "Its own record lists a doubt. The bond may stay as a dative one, so this is an addition across it.", "r²SCAN+rVV10": 1.27, "CCSD(T) on a cluster": 1.51, "HSE06-D3(BJ)": 1.41, "rev-vdW-DF2": 1.27, "RPBE": 1.57, "ωB97M-V on a cluster": 1.38}], "agreement": {"margin": 0.03, "all methods but CCSD(T) on a cluster and RPBE and ωB97M-V on a cluster": {"on_each_member's_sign": {"agree": 2, "disagree": 0}, "on_each_pair's_order": {"agree": 0, "disagree": 0, "too_close_to_tell": 1}}, "all methods": {"on_each_member's_sign": {"agree": 2, "disagree": 0}, "on_each_pair's_order": {"agree": 0, "disagree": 0, "too_close_to_tell": 1}}, "HSE06-D3(BJ) against r²SCAN+rVV10": {"on_each_member's_sign": {"agree": 2, "disagree": 0}, "on_each_pair's_order": {"agree": 0, "disagree": 0, "too_close_to_tell": 1}, "mean_difference": 0.14, "mean_absolute_difference_as_percent_of_the_mean_size": 11.0, "mean_absolute_difference_in_changes_between_members_as_percent_of_their_mean_size": null}, "rev-vdW-DF2 against r²SCAN+rVV10": {"on_each_member's_sign": {"agree": 2, "disagree": 0}, "on_each_pair's_order": {"agree": 0, "disagree": 0, "too_close_to_tell": 1}, "mean_difference": 0.005, "mean_absolute_difference_as_percent_of_the_mean_size": 0.4, "mean_absolute_difference_in_changes_between_members_as_percent_of_their_mean_size": null}, "CCSD(T) on a cluster against r²SCAN+rVV10": {"on_each_member's_sign": {"agree": 2, "disagree": 0}, "on_each_pair's_order": {"agree": 0, "disagree": 0, "too_close_to_tell": 1}, "mean_difference": 0.195, "mean_absolute_difference_as_percent_of_the_mean_size": 15.4, "mean_absolute_difference_in_changes_between_members_as_percent_of_their_mean_size": null}, "RPBE against r²SCAN+rVV10": {"on_each_member's_sign": {"agree": 2, "disagree": 0}, "on_each_pair's_order": {"agree": 0, "disagree": 0, "too_close_to_tell": 1}, "mean_difference": 0.24, "mean_absolute_difference_as_percent_of_the_mean_size": 18.9, "mean_absolute_difference_in_changes_between_members_as_percent_of_their_mean_size": null}, "ωB97M-V on a cluster against r²SCAN+rVV10": {"on_each_member's_sign": {"agree": 2, "disagree": 0}, "on_each_pair's_order": {"agree": 0, "disagree": 0, "too_close_to_tell": 1}, "mean_difference": 0.09, "mean_absolute_difference_as_percent_of_the_mean_size": 7.1, "mean_absolute_difference_in_changes_between_members_as_percent_of_their_mean_size": null}}}, {"quantity": "the saddle's energy from the gas, in eV", "methods_and_checks": ["Plane-wave PAW DFT on slabs in VASP 6.6.1, with no zero-point terms. A learned potential proposed the structures, r²SCAN+rVV10 converged them, and any other method is a single point on those. Where 17 saddles from the same search were set against experiments, mostly for small molecules on silicon and metals, r²SCAN+rVV10's energy from the gas was off by 0.38 eV on average (70% of their mean size), and too low in 16. Against seven measured activation energies of eliminations from silanes, halodisilanes and germanes in the gas, r²SCAN+rVV10 with zero-point terms was off by 0.18 eV on average (8%), and missed our mark on the changes between like reactions (0.28 eV off, or about 100% of their mean size). On those molecules ωB97M-V (7%) and CCSD(T) (5%) met our marks. The highest step of one atom's removal didn't predict the measured activation energies of eight whole etches of Si and SiO₂, and missed our mark. Three of those, all by halogens or their atoms, had a stage for which no path to a stable product was found, and the other five were off by 0.8 eV on average (about 80%). These checks, and any counts of repeated searches, are from calculations in our DFT code, another code. The quickest 26 of 28 steps that were searched afresh in both codes had the same sort of outcome, though in one a search found only a part of the path. Their r²SCAN+rVV10 barriers and other energies differed by a mean 0.018 eV (under 2%), and by at most 0.05 eV but for two reaction energies (0.13 and 0.28 eV), whose searches probably found different products. The other 2 weren't compared. RPBE has no dispersion term, so can put a state that dispersion binds, as it does a large adsorbed molecule, far too high. The methods' agreement is therefore also counted without it. A value “on a cluster” is a hybrid's on the slab, corrected to the named method on a cluster that is cut from it, and so isn't independent of that hybrid's."], "members": [{"member": "to *N (a back bond)", "note": "Its own record lists a doubt. Its saddle is very loose, or another motion's.", "r²SCAN+rVV10": 0.65, "CCSD(T) on a cluster": 0.91, "HSE06-D3(BJ)": 0.85, "rev-vdW-DF2": 0.7, "RPBE": 1.15, "ωB97M-V on a cluster": 0.8}, {"member": "to *NH (a back bond)", "note": "Its own record lists a doubt. The bond may stay as a dative one, so this is an addition across it.", "r²SCAN+rVV10": 0.65, "CCSD(T) on a cluster": 0.96, "HSE06-D3(BJ)": 0.85, "rev-vdW-DF2": 0.69, "RPBE": 1.27, "ωB97M-V on a cluster": 0.82}], "agreement": {"margin": 0.03, "all methods but CCSD(T) on a cluster and RPBE and ωB97M-V on a cluster": {"on_each_member's_sign": {"agree": 2, "disagree": 0}, "on_each_pair's_order": {"agree": 0, "disagree": 0, "too_close_to_tell": 1}}, "all methods": {"on_each_member's_sign": {"agree": 2, "disagree": 0}, "on_each_pair's_order": {"agree": 0, "disagree": 0, "too_close_to_tell": 1}}, "HSE06-D3(BJ) against r²SCAN+rVV10": {"on_each_member's_sign": {"agree": 2, "disagree": 0}, "on_each_pair's_order": {"agree": 0, "disagree": 0, "too_close_to_tell": 1}, "mean_difference": 0.2, "mean_absolute_difference_as_percent_of_the_mean_size": 30.8, "mean_absolute_difference_in_changes_between_members_as_percent_of_their_mean_size": null}, "rev-vdW-DF2 against r²SCAN+rVV10": {"on_each_member's_sign": {"agree": 2, "disagree": 0}, "on_each_pair's_order": {"agree": 0, "disagree": 0, "too_close_to_tell": 1}, "mean_difference": 0.045, "mean_absolute_difference_as_percent_of_the_mean_size": 6.9, "mean_absolute_difference_in_changes_between_members_as_percent_of_their_mean_size": null}, "CCSD(T) on a cluster against r²SCAN+rVV10": {"on_each_member's_sign": {"agree": 2, "disagree": 0}, "on_each_pair's_order": {"agree": 0, "disagree": 0, "too_close_to_tell": 1}, "mean_difference": 0.285, "mean_absolute_difference_as_percent_of_the_mean_size": 43.8, "mean_absolute_difference_in_changes_between_members_as_percent_of_their_mean_size": null}, "RPBE against r²SCAN+rVV10": {"on_each_member's_sign": {"agree": 2, "disagree": 0}, "on_each_pair's_order": {"agree": 0, "disagree": 0, "too_close_to_tell": 1}, "mean_difference": 0.56, "mean_absolute_difference_as_percent_of_the_mean_size": 86.2, "mean_absolute_difference_in_changes_between_members_as_percent_of_their_mean_size": null}, "ωB97M-V on a cluster against r²SCAN+rVV10": {"on_each_member's_sign": {"agree": 2, "disagree": 0}, "on_each_pair's_order": {"agree": 0, "disagree": 0, "too_close_to_tell": 1}, "mean_difference": 0.16, "mean_absolute_difference_as_percent_of_the_mean_size": 24.6, "mean_absolute_difference_in_changes_between_members_as_percent_of_their_mean_size": null}}}, {"quantity": "the adsorption energy, in eV", "methods_and_checks": ["Plane-wave PAW DFT on slabs in VASP 6.6.1, with no zero-point terms. A learned potential proposed the structures, r²SCAN+rVV10 converged them, and any other method is a single point on those. Where 17 saddles from the same search were set against experiments, mostly for small molecules on silicon and metals, r²SCAN+rVV10's energy from the gas was off by 0.38 eV on average (70% of their mean size), and too low in 16. Against seven measured activation energies of eliminations from silanes, halodisilanes and germanes in the gas, r²SCAN+rVV10 with zero-point terms was off by 0.18 eV on average (8%), and missed our mark on the changes between like reactions (0.28 eV off, or about 100% of their mean size). On those molecules ωB97M-V (7%) and CCSD(T) (5%) met our marks. The highest step of one atom's removal didn't predict the measured activation energies of eight whole etches of Si and SiO₂, and missed our mark. Three of those, all by halogens or their atoms, had a stage for which no path to a stable product was found, and the other five were off by 0.8 eV on average (about 80%). These checks, and any counts of repeated searches, are from calculations in our DFT code, another code. The quickest 26 of 28 steps that were searched afresh in both codes had the same sort of outcome, though in one a search found only a part of the path. Their r²SCAN+rVV10 barriers and other energies differed by a mean 0.018 eV (under 2%), and by at most 0.05 eV but for two reaction energies (0.13 and 0.28 eV), whose searches probably found different products. The other 2 weren't compared. RPBE has no dispersion term, so can put a state that dispersion binds, as it does a large adsorbed molecule, far too high. The methods' agreement is therefore also counted without it. A value “on a cluster” is a hybrid's on the slab, corrected to the named method on a cluster that is cut from it, and so isn't independent of that hybrid's."], "members": [{"member": "to *N (a back bond)", "note": "Its own record lists a doubt.", "r²SCAN+rVV10": -0.63, "CCSD(T) on a cluster": -0.51, "HSE06-D3(BJ)": -0.56, "rev-vdW-DF2": -0.58, "RPBE": -0.3, "ωB97M-V on a cluster": -0.54}, {"member": "to *NH (a back bond)", "note": "Its own record lists a doubt. The bond may stay as a dative one, so this is an addition across it.", "r²SCAN+rVV10": -0.63, "CCSD(T) on a cluster": -0.55, "HSE06-D3(BJ)": -0.56, "rev-vdW-DF2": -0.58, "RPBE": -0.3, "ωB97M-V on a cluster": -0.56}], "agreement": {"margin": 0.03, "all methods but CCSD(T) on a cluster and RPBE and ωB97M-V on a cluster": {"on_each_member's_sign": {"agree": 2, "disagree": 0}, "on_each_pair's_order": {"agree": 0, "disagree": 0, "too_close_to_tell": 1}}, "all methods": {"on_each_member's_sign": {"agree": 2, "disagree": 0}, "on_each_pair's_order": {"agree": 0, "disagree": 0, "too_close_to_tell": 1}}, "HSE06-D3(BJ) against r²SCAN+rVV10": {"on_each_member's_sign": {"agree": 2, "disagree": 0}, "on_each_pair's_order": {"agree": 0, "disagree": 0, "too_close_to_tell": 1}, "mean_difference": 0.07, "mean_absolute_difference_as_percent_of_the_mean_size": 11.1, "mean_absolute_difference_in_changes_between_members_as_percent_of_their_mean_size": null}, "rev-vdW-DF2 against r²SCAN+rVV10": {"on_each_member's_sign": {"agree": 2, "disagree": 0}, "on_each_pair's_order": {"agree": 0, "disagree": 0, "too_close_to_tell": 1}, "mean_difference": 0.05, "mean_absolute_difference_as_percent_of_the_mean_size": 7.9, "mean_absolute_difference_in_changes_between_members_as_percent_of_their_mean_size": null}, "CCSD(T) on a cluster against r²SCAN+rVV10": {"on_each_member's_sign": {"agree": 2, "disagree": 0}, "on_each_pair's_order": {"agree": 0, "disagree": 0, "too_close_to_tell": 1}, "mean_difference": 0.1, "mean_absolute_difference_as_percent_of_the_mean_size": 15.9, "mean_absolute_difference_in_changes_between_members_as_percent_of_their_mean_size": null}, "RPBE against r²SCAN+rVV10": {"on_each_member's_sign": {"agree": 2, "disagree": 0}, "on_each_pair's_order": {"agree": 0, "disagree": 0, "too_close_to_tell": 1}, "mean_difference": 0.33, "mean_absolute_difference_as_percent_of_the_mean_size": 52.4, "mean_absolute_difference_in_changes_between_members_as_percent_of_their_mean_size": null}, "ωB97M-V on a cluster against r²SCAN+rVV10": {"on_each_member's_sign": {"agree": 2, "disagree": 0}, "on_each_pair's_order": {"agree": 0, "disagree": 0, "too_close_to_tell": 1}, "mean_difference": 0.08, "mean_absolute_difference_as_percent_of_the_mean_size": 12.7, "mean_absolute_difference_in_changes_between_members_as_percent_of_their_mean_size": null}}}, {"quantity": "the reaction energy, in eV", "methods_and_checks": ["Plane-wave PAW DFT on slabs in VASP 6.6.1, with no zero-point terms. A learned potential proposed the structures, r²SCAN+rVV10 converged them, and any other method is a single point on those. Where 17 saddles from the same search were set against experiments, mostly for small molecules on silicon and metals, r²SCAN+rVV10's energy from the gas was off by 0.38 eV on average (70% of their mean size), and too low in 16. Against seven measured activation energies of eliminations from silanes, halodisilanes and germanes in the gas, r²SCAN+rVV10 with zero-point terms was off by 0.18 eV on average (8%), and missed our mark on the changes between like reactions (0.28 eV off, or about 100% of their mean size). On those molecules ωB97M-V (7%) and CCSD(T) (5%) met our marks. The highest step of one atom's removal didn't predict the measured activation energies of eight whole etches of Si and SiO₂, and missed our mark. Three of those, all by halogens or their atoms, had a stage for which no path to a stable product was found, and the other five were off by 0.8 eV on average (about 80%). These checks, and any counts of repeated searches, are from calculations in our DFT code, another code. The quickest 26 of 28 steps that were searched afresh in both codes had the same sort of outcome, though in one a search found only a part of the path. Their r²SCAN+rVV10 barriers and other energies differed by a mean 0.018 eV (under 2%), and by at most 0.05 eV but for two reaction energies (0.13 and 0.28 eV), whose searches probably found different products. The other 2 weren't compared. RPBE has no dispersion term, so can put a state that dispersion binds, as it does a large adsorbed molecule, far too high. The methods' agreement is therefore also counted without it. A value “on a cluster” is a hybrid's on the slab, corrected to the named method on a cluster that is cut from it, and so isn't independent of that hybrid's."], "members": [{"member": "to *N (a back bond)", "note": "Its own record lists a doubt. It's to the lowest product found, which is at another bond or site than the path. The path's own is +0.08 eV in r²SCAN+rVV10.", "r²SCAN+rVV10": -0.28, "HSE06-D3(BJ)": -0.1, "rev-vdW-DF2": -0.14, "RPBE": 0.12}, {"member": "to *NH (a back bond)", "note": "Its own record lists a doubt. The bond may stay as a dative one, so this is an addition across it.", "r²SCAN+rVV10": 0.24, "CCSD(T) on a cluster": 0.45, "HSE06-D3(BJ)": 0.42, "rev-vdW-DF2": 0.31, "RPBE": 0.89, "ωB97M-V on a cluster": 0.38}], "agreement": {"margin": 0.03, "all methods but RPBE and CCSD(T) on a cluster and ωB97M-V on a cluster": {"on_each_member's_sign": {"agree": 2, "disagree": 0}, "on_each_pair's_order": {"agree": 1, "disagree": 0}}, "all methods": {"on_each_member's_sign": {"agree": 1, "disagree": 1}, "on_each_pair's_order": {"agree": 1, "disagree": 0}}, "HSE06-D3(BJ) against r²SCAN+rVV10": {"on_each_member's_sign": {"agree": 2, "disagree": 0}, "on_each_pair's_order": {"agree": 1, "disagree": 0}, "mean_difference": 0.18, "mean_absolute_difference_as_percent_of_the_mean_size": 69.2, "mean_absolute_difference_in_changes_between_members_as_percent_of_their_mean_size": 0.0}, "rev-vdW-DF2 against r²SCAN+rVV10": {"on_each_member's_sign": {"agree": 2, "disagree": 0}, "on_each_pair's_order": {"agree": 1, "disagree": 0}, "mean_difference": 0.105, "mean_absolute_difference_as_percent_of_the_mean_size": 40.4, "mean_absolute_difference_in_changes_between_members_as_percent_of_their_mean_size": 13.5}, "RPBE against r²SCAN+rVV10": {"on_each_member's_sign": {"agree": 1, "disagree": 1}, "on_each_pair's_order": {"agree": 1, "disagree": 0}, "mean_difference": 0.525, "mean_absolute_difference_as_percent_of_the_mean_size": 201.9, "mean_absolute_difference_in_changes_between_members_as_percent_of_their_mean_size": 48.1}}}]}